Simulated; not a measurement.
{"material": "amorphous SiO₂/largely crystalline HfO₂ with an oxide layer of 50% Sn and 50% W, at 10.9×10¹⁴ cations/cm²", "family": "thinner and thicker dipole layers between amorphous silica and largely crystalline hafnia", "design": {"dopant": "W", "codopant": "Sn", "share": 50, "cations": 12}, "added_cations_1e14_per_cm2": {"Sn": 5.44, "W": 5.44}, "method": "Learned potentials made this structure. NEP89 quenched the two films, and PET-MAD relaxed them, and then, with every mass set to 25 u, melted the middle of the stack at 5000 K, held it at 3200 K for 4.5 ps, cooled it to 1400 K in 9 ps and then to 100 K, and relaxed it. r²SCAN at 500 eV (PAW, Γ point, dipole correction) then relaxed it for up to 12 steps, towards 0.12 eV/Å. Atoms tagged 0 stayed where the potentials put them, and those tagged 2 moved as one body. The undoped stacks' and crystalline oxides' values were calculated beforehand in the DFT code, with the same PAW files. A threshold shift is the vacuum step of a blank, which is the same stack with a layer of HfO₂, less this stack's. The blank's layer has as many cations as this one. What HSE06 adds to the blank is taken from a blank with eight. No cell was tested for whether bonds still join the silica to the hafnia.", "check_against_measurements": "At this dose the method failed its check. With La, Al and Y, mean shifts from the blank were 0.37 V off, where predicting no shift gives 0.29, though the three came out in the measured order. From the stack with no layer, which wasn't the check's zero, they were 0.20 V off. The measured values were interpolated or scaled from other doses, and the other elements and quantities are unchecked at this one. No measured shift was compared for Sn. No measured shift was compared for W.", "limits": "There is no silicon channel, gate metal or fixed charge, and the layer was put at the interface by hand. The potentials have no explicit long-range electrostatics. PET-MAD's energies favour large dipoles more than r²SCAN's do, so it probably exaggerates differences between layers. The slab's free faces can set its gap. The melt's height is fixed by an assumed volume for each oxide, which the added thickness mostly repeats.", "note": "This is one small glass. Its step scatters from glass to glass by 0.6 to 1.2 V, depending on the layer, so only the mean of many is a prediction. A state's shares are as the DFT code divides it among the atoms, and another division would give other shares.", "zero_of_the_shifts": "The blank only adds HfO₂ to HfO₂, which should shift nothing, yet its vacuum step lies 0.41 ± 0.05 V from that of the stack with no layer, for an unknown cause. So the zero of these shifts is unsure by about that much, and those from the blank were mostly more negative than the measured ones.", "threshold_shift_of_all_cells_V": {"mean": -0.424, "standard_error": 0.084, "cells": 115, "mean_from_the_stack_with_no_layer": -0.031}, "r2SCAN": {"vacuum_step_hafnia_less_silica_eV": -1.115, "slab_gap_eV": 1.527, "highest_filled_state_shares": {"O": 0.94, "Si": 0.0, "Hf": 0.04, "W": 0.0, "Sn": 0.01}, "lowest_empty_state_shares": {"O": 0.51, "Si": 0.03, "Hf": 0.0, "W": 0.08, "Sn": 0.38}, "threshold_shift_V": -0.867, "largest_force_left_eV_per_angstrom": 0.644, "dopants": {"Sn": {"effective_coordination_number": 4.87, "oxygen_bond_angstrom": 2.02, "share_of_its_oxygens_on_Si": 0.38, "share_of_its_oxygens_on_Hf": 0.15}, "W": {"effective_coordination_number": 4.12, "oxygen_bond_angstrom": 1.81, "share_of_its_oxygens_on_Si": 0.08, "share_of_its_oxygens_on_Hf": 0.21}}, "Si_O_Si_bridges": 41, "oxygens_on_one_Si": 14, "O_O_bonds": 0}, "structure_from_the_learned_potentials": {"cell_angstrom": [10.5, 10.5, 32.0], "elements": "O O O O Si O Si O O O O O Si O O Si Si Si O Si Si O O O Si O Si O O Si O O O Si O O O O O Si Si O O Si O O O O O Si Si O O O O O O Si Si O Si O O O Si Si O O Si O O Si O O Hf Hf O O O O O O O O O Hf Hf O Hf O Hf Hf Hf Hf O O Hf O Hf O O O O O O O O Hf Hf O Hf Hf Hf O O O Hf O O O O O O Hf O Hf O O O O O O Hf Hf O O O Hf O O O O Hf Hf O O O W O O Sn O W O W O O O O O W O O O Sn Sn W O Sn O O O O W O O O O O O O Sn Sn O O O", "tags": "101100001101111010111001000011101101111100010001011101000000111001010010112112121122211212111222212212111212222211222221211211111212212111122212111111111111111111111111111111111111111111", "positions_angstrom": [[4.246, 8.552, 9.975], [8.443, 6.073, 7.908], [8.538, 6.065, 13.187], [5.812, 7.857, 11.945], [9.724, 2.888, 8.39], [2.887, 0.908, 8.094], [4.263, 3.494, 7.062], [10.034, 6.24, 5.898], [1.052, 9.342, 9.988], [1.949, 1.448, 10.314], [4.219, 4.968, 6.395], [10.066, 6.746, 10.093], [3.292, 1.848, 9.408], [4.544, 6.013, 10.669], [0.616, 6.7, 14.791], [7.697, 0.242, 5.92], [9.402, 1.744, 11.049], [8.454, 5.959, 6.275], [3.522, 6.665, 13.012], [0.801, 6.81, 11.135], [4.905, 6.499, 12.198], [3.634, 6.554, 8.257], [2.22, 6.694, 6.093], [10.217, 0.414, 11.436], [1.938, 1.7, 7.008], [7.77, 4.581, 5.685], [6.352, 8.117, 6.179], [4.83, 7.526, 6.035], [8.273, 5.053, 10.69], [5.454, 9.1, 10.947], [7.744, 3.649, 13.488], [3.028, 2.708, 6.306], [8.92, 8.883, 9.111], [9.07, 5.606, 9.41], [8.655, 2.882, 7.202], [9.216, 1.808, 9.452], [8.892, 8.722, 14.447], [0.878, 5.483, 12.067], [4.462, 1.685, 10.51], [7.331, 2.063, 13.108], [7.491, 9.409, 8.562], [9.236, 10.458, 5.476], [0.541, 7.594, 7.993], [1.256, 0.118, 10.997], [6.641, 9.567, 5.447], [3.904, 3.24, 8.654], [10.012, 4.357, 9.024], [6.624, 9.655, 9.942], [6.643, 8.289, 7.762], [3.66, 7.039, 9.786], [7.24, 5.25, 13.704], [0.332, 7.967, 12.236], [7.672, 0.173, 7.554], [3.284, 0.48, 15.708], [0.144, 10.117, 7.761], [0.609, 8.67, 5.592], [5.844, 3.1, 6.891], [0.024, 8.908, 8.841], [0.727, 7.261, 6.393], [7.322, 1.73, 5.367], [8.26, 7.86, 18.664], [10.283, 2.952, 11.609], [2.154, 7.002, 10.35], [1.306, 0.767, 5.836], [0.179, 10.134, 6.13], [4.591, 1.319, 12.1], [0.671, 2.4, 7.809], [8.221, 6.57, 19.582], [3.73, 6.478, 6.659], [7.495, 7.1, 5.633], [5.022, 10.248, 12.01], [7.357, 3.101, 6.274], [7.994, 6.9, 22.109], [7.247, 9.268, 22.362], [7.283, 7.149, 26.205], [1.086, 3.422, 22.522], [5.755, 2.11, 12.887], [8.431, 1.899, 26.632], [7.292, 8.93, 19.518], [8.757, 3.65, 24.82], [7.8, 3.899, 19.826], [2.031, 1.788, 23.092], [3.18, 5.395, 26.63], [0.783, 3.646, 24.627], [0.744, 8.898, 26.585], [1.487, 8.418, 19.673], [9.714, 0.285, 18.415], [8.432, 8.897, 26.633], [8.889, 8.718, 21.329], [6.031, 3.651, 24.62], [5.741, 0.151, 22.428], [8.94, 5.39, 21.03], [1.101, 6.936, 22.47], [7.283, 3.649, 26.206], [3.186, 8.902, 26.629], [5.99, 8.9, 26.574], [4.622, 8.901, 25.099], [10.361, 7.164, 20.933], [9.874, 8.899, 25.11], [3.185, 1.899, 26.629], [8.613, 1.757, 19.103], [3.502, 3.649, 24.812], [10.444, 4.156, 14.214], [4.775, 8.907, 23.049], [1.205, 10.321, 18.889], [3.507, 7.15, 24.82], [2.363, 6.854, 20.789], [4.622, 1.901, 25.099], [7.286, 0.148, 26.206], [0.741, 1.9, 26.587], [9.874, 1.9, 25.112], [2.036, 3.648, 26.209], [0.815, 0.34, 22.4], [10.089, 8.884, 22.987], [8.755, 7.152, 24.814], [5.986, 5.4, 26.577], [2.036, 7.149, 26.21], [6.033, 7.148, 24.618], [0.785, 7.152, 24.626], [5.075, 5.502, 22.929], [3.506, 0.152, 24.812], [1.248, 4.38, 16.544], [8.022, 7.591, 17.128], [2.04, 0.148, 26.211], [5.986, 0.736, 15.654], [6.139, 7.428, 22.535], [7.852, 4.089, 22.207], [10.219, 3.757, 21.016], [4.827, 1.878, 23.034], [0.738, 5.403, 26.578], [1.181, 9.325, 14.686], [8.428, 5.402, 26.629], [4.619, 5.398, 25.101], [5.984, 3.457, 22.398], [5.99, 1.902, 26.573], [6.187, 2.336, 17.834], [10.256, 5.466, 22.938], [3.902, 5.579, 21.215], [7.001, 1.674, 21.788], [8.758, 0.149, 24.82], [0.784, 0.148, 24.63], [6.033, 0.148, 24.62], [8.791, 2.256, 21.092], [9.87, 5.402, 25.105], [1.65, 9.191, 21.543], [8.783, 10.398, 16.797], [7.999, 0.989, 14.089], [6.186, 6.834, 16.419], [3.411, 8.716, 19.117], [0.435, 1.903, 17.589], [2.146, 0.576, 14.044], [3.654, 1.604, 18.242], [4.584, 1.424, 16.598], [1.526, 6.859, 18.196], [0.039, 8.162, 14.034], [4.578, 6.366, 16.021], [1.314, 1.79, 20.844], [2.047, 10.112, 12.291], [10.049, 4.943, 18.727], [0.555, 1.446, 14.698], [7.491, 3.489, 18.048], [4.851, 3.909, 20.846], [9.926, 1.942, 22.928], [2.2, 4.04, 19.234], [10.461, 2.938, 15.771], [9.574, 4.56, 12.4], [5.195, 8.978, 19.145], [3.334, 1.76, 13.008], [7.536, 10.002, 15.353], [6.728, 5.008, 17.587], [5.627, 7.423, 18.162], [5.166, 10.12, 20.603], [9.695, 8.708, 19.039], [1.176, 5.108, 18.183], [5.318, 10.126, 17.857], [4.371, 2.96, 15.884], [6.254, 8.403, 15.454], [2.319, 5.09, 22.498], [7.917, 1.764, 11.638], [9.569, 0.182, 20.986], [7.072, 5.664, 15.238], [2.252, 5.219, 13.952], [1.903, 1.801, 18.993], [5.859, 5.405, 12.913], [5.156, 7.127, 20.837], [8.688, 3.256, 16.668]]}, "structure_after_r2SCAN": {"cell_angstrom": [10.5, 10.5, 32.0], "elements": "O O O O Si O Si O O O O O Si O O Si Si Si O Si Si O O O Si O Si O O Si O O O Si O O O O O Si Si O O Si O O O O O Si Si O O O O O O Si Si O Si O O O Si Si O O Si O O Si O O Hf Hf O O O O O O O O O Hf Hf O Hf O Hf Hf Hf Hf O O Hf O Hf O O O O O O O O Hf Hf O Hf Hf Hf O O O Hf O O O O O O Hf O Hf O O O O O O Hf Hf O O O Hf O O O O Hf Hf O O O W O O Sn O W O W O O O O O W O O O Sn Sn W O Sn O O O O W O O O O O O O Sn Sn O O O", "tags": "101100001101111010111001000011101101111100010001011101000000111001010010112112121122211212111222212212111212222211222221211211111212212111122212111111111111111111111111111111111111111111", "positions_angstrom": [[4.23, 8.526, 9.969], [8.443, 6.073, 7.908], [8.483, 6.128, 13.045], [5.514, 7.788, 12.078], [9.724, 2.888, 8.39], [2.887, 0.908, 8.094], [4.263, 3.494, 7.062], [10.034, 6.24, 5.898], [1.019, 9.373, 10.017], [2.015, 1.452, 10.327], [4.219, 4.968, 6.395], [9.996, 6.742, 10.113], [3.34, 1.836, 9.389], [4.344, 5.958, 10.732], [0.637, 7.017, 14.769], [7.697, 0.242, 5.92], [9.487, 1.82, 11.074], [8.454, 5.959, 6.275], [3.336, 6.309, 13.185], [0.734, 6.924, 11.111], [4.729, 6.35, 12.266], [3.634, 6.554, 8.257], [2.22, 6.694, 6.093], [10.303, 0.51, 11.52], [1.938, 1.7, 7.008], [7.77, 4.581, 5.685], [6.352, 8.117, 6.179], [4.83, 7.526, 6.035], [8.172, 5.036, 10.587], [5.414, 9.036, 10.99], [7.775, 3.746, 13.531], [3.028, 2.708, 6.306], [8.924, 8.884, 9.112], [9.045, 5.597, 9.362], [8.655, 2.882, 7.202], [9.267, 1.813, 9.482], [8.889, 8.884, 14.374], [0.81, 5.612, 12.068], [4.564, 1.641, 10.425], [7.404, 2.112, 13.154], [7.491, 9.409, 8.562], [9.236, 10.458, 5.476], [0.541, 7.594, 7.993], [1.309, 0.144, 11.02], [6.641, 9.567, 5.447], [3.904, 3.24, 8.654], [10.012, 4.357, 9.024], [6.632, 9.532, 9.995], [6.643, 8.289, 7.762], [3.6, 7.038, 9.779], [7.193, 5.362, 13.662], [0.288, 8.091, 12.203], [7.672, 0.173, 7.554], [3.451, 0.684, 15.618], [0.144, 10.117, 7.761], [0.609, 8.67, 5.592], [5.844, 3.1, 6.891], [0.024, 8.908, 8.841], [0.727, 7.261, 6.393], [7.322, 1.73, 5.367], [8.345, 8.453, 18.461], [10.356, 3.076, 11.582], [2.092, 7.078, 10.34], [1.306, 0.767, 5.836], [0.179, 10.134, 6.13], [4.695, 1.335, 12.024], [0.671, 2.4, 7.809], [8.501, 7.001, 19.067], [3.73, 6.478, 6.659], [7.495, 7.1, 5.633], [5.03, 10.242, 12.0], [7.357, 3.101, 6.274], [7.839, 7.59, 21.741], [7.17, 9.946, 22.253], [7.145, 7.835, 26.0], [0.98, 4.076, 22.333], [5.841, 2.089, 12.864], [8.293, 2.586, 26.427], [7.328, 9.34, 19.437], [8.619, 4.337, 24.614], [7.788, 4.545, 19.587], [1.923, 2.466, 22.898], [3.042, 6.082, 26.425], [0.645, 4.333, 24.422], [0.606, 9.585, 26.38], [1.406, 9.001, 19.522], [9.805, 0.914, 18.375], [8.294, 9.584, 26.428], [8.787, 9.439, 21.195], [5.893, 4.338, 24.415], [5.66, 0.831, 22.244], [8.852, 6.072, 20.821], [1.011, 7.553, 22.314], [7.145, 4.336, 26.001], [3.048, 9.589, 26.424], [5.852, 9.587, 26.369], [4.484, 9.588, 24.894], [10.277, 7.872, 20.786], [9.736, 9.586, 24.905], [3.047, 2.586, 26.424], [8.66, 2.486, 18.826], [3.364, 4.336, 24.607], [10.529, 4.41, 14.094], [4.661, 9.586, 22.828], [1.291, 10.925, 18.72], [3.369, 7.836, 24.614], [2.279, 7.497, 20.619], [4.484, 2.588, 24.894], [7.148, 0.834, 26.001], [0.603, 2.587, 26.382], [9.736, 2.587, 24.906], [1.898, 4.334, 26.004], [0.744, 1.009, 22.224], [9.986, 9.65, 22.799], [8.617, 7.839, 24.609], [5.848, 6.086, 26.372], [1.898, 7.836, 26.005], [5.895, 7.834, 24.413], [0.647, 7.838, 24.421], [4.976, 6.187, 22.704], [3.368, 0.838, 24.608], [1.743, 4.82, 15.926], [7.945, 8.485, 16.9], [1.902, 0.835, 26.006], [6.199, 1.16, 15.682], [6.02, 8.118, 22.351], [7.756, 4.741, 21.97], [10.162, 4.494, 20.752], [4.723, 2.542, 22.811], [0.6, 6.09, 26.373], [1.06, 9.71, 14.728], [8.29, 6.088, 26.424], [4.481, 6.085, 24.896], [5.888, 4.111, 22.206], [5.852, 2.588, 26.368], [6.191, 2.938, 17.678], [10.128, 6.148, 22.732], [3.809, 6.214, 21.025], [6.909, 2.337, 21.538], [8.62, 0.836, 24.615], [0.646, 0.835, 24.425], [5.895, 0.835, 24.415], [8.705, 2.971, 20.856], [9.732, 6.089, 24.9], [1.573, 9.875, 21.326], [8.998, 11.038, 16.68], [8.122, 1.014, 14.057], [6.05, 7.229, 16.279], [3.376, 9.211, 18.911], [0.577, 2.502, 17.456], [2.282, 0.763, 13.998], [3.757, 2.083, 18.088], [4.683, 1.786, 16.454], [1.528, 7.348, 17.944], [0.042, 8.498, 13.969], [4.473, 6.687, 15.905], [1.231, 2.471, 20.604], [2.081, 10.125, 12.335], [10.236, 5.222, 17.854], [0.811, 1.913, 14.502], [7.565, 4.004, 17.822], [4.738, 4.544, 20.653], [9.83, 2.611, 22.659], [2.286, 4.634, 18.837], [10.467, 3.173, 15.695], [9.432, 4.626, 12.227], [5.146, 9.41, 19.049], [3.402, 1.86, 12.835], [7.611, 10.196, 15.552], [6.85, 5.575, 17.346], [5.612, 7.851, 17.994], [5.152, 10.639, 20.412], [9.754, 9.324, 18.799], [1.394, 5.612, 17.632], [5.395, 10.532, 17.732], [4.395, 3.226, 15.587], [6.113, 8.771, 15.278], [2.219, 5.74, 22.311], [8.018, 1.934, 11.672], [9.475, 0.851, 20.65], [6.99, 6.119, 15.041], [1.744, 5.464, 13.959], [2.042, 2.355, 18.868], [5.79, 5.31, 12.874], [5.064, 7.788, 20.615], [8.646, 3.642, 16.317]]}, "run_times": ["melt and quench of 2 cells with the learned potential PET-MAD, 64 runs (186 atoms): 2,515 to 9,291 s each on 4 vCPUs (AMD EPYC, Intel Xeon).", "r²SCAN relaxation, 127 runs (186 atoms): 167 to 864 s each on 16 vCPUs (AMD EPYC, Intel Xeon).", "HSE06 single point, 4 runs (186 atoms): 613 to 890 s each on 16 vCPUs (AMD EPYC)."]}